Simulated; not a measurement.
{"material": "amorphous Zr₈₃Si₁₇ oxide", "nominal_atomic_percent": {"O": 66.67, "Si": 5.67, "Zr": 27.67}, "how_its_cells_were_made": "The learned potential PET-MAD-S 1.6 cooled 6 melts of about 101 atoms (starting temperature 3400 to 4200 K) at 76 to 91 K/ps, with its pressure corrected to DFT's, to 45% of their starting temperature, and then to 300 K in a few ps. VASP, in r²SCAN+rVV10 without spin, then relaxed each glass's atoms and volume at 0 K. Springs kept the hot anions from pairing. So fast a quench leaves more disorder than a real glass has, and the composition may really crystallise or unmix.", "cell": "Number 4 of 6. One cell's values scatter about the glass's.", "atoms_in_the_cell": {"O": 68, "Si": 6, "Zr": 28}, "structure": {"method": "A learned potential's quench, last relaxed in r²SCAN+rVV10 by our DFT code.", "cubic_cell_side_angstrom": 10.731, "positions_angstrom": {"O": [[3.81, 3.51, 4.8], [2.61, 9.07, 2.49], [7.87, 6.93, 7.83], [9.7, 4.73, 7.32], [6.0, 1.26, 8.53], [4.71, 4.49, 1.72], [7.15, 1.24, 5.67], [2.69, 3.65, 7.96], [5.01, 7.24, 0.28], [6.84, 8.52, 1.9], [4.89, 3.05, 7.03], [3.69, 1.66, 9.97], [0.73, 8.68, 4.13], [10.18, 0.22, 5.34], [10.42, 9.73, 9.16], [1.23, 8.42, 0.39], [5.77, 4.92, 4.5], [1.32, 3.17, 5.4], [4.58, 1.21, 4.9], [9.77, 7.53, 2.09], [8.33, 0.13, 8.67], [3.73, 0.16, 7.4], [5.02, 6.74, 7.37], [5.0, 7.19, 3.68], [8.2, 2.46, 1.1], [7.39, 7.07, 5.33], [9.92, 7.21, 5.99], [1.18, 1.46, 7.77], [2.93, 0.92, 2.74], [7.99, 3.43, 8.69], [8.83, 10.7, 0.45], [4.21, 9.88, 0.66], [2.56, 9.87, 9.52], [3.17, 8.65, 5.81], [10.38, 7.09, 9.21], [2.85, 3.86, 10.58], [1.57, 6.79, 7.4], [10.13, 1.85, 9.96], [5.28, 10.19, 3.05], [1.26, 5.84, 0.95], [0.01, 3.6, 1.6], [9.35, 2.11, 6.77], [8.47, 0.6, 3.02], [3.24, 6.1, 5.54], [1.22, 9.48, 7.14], [9.39, 5.46, 0.42], [2.46, 3.88, 2.7], [8.41, 9.28, 6.73], [3.19, 6.67, 2.13], [10.72, 1.86, 3.4], [7.31, 5.98, 10.17], [2.82, 6.82, 9.42], [7.51, 3.92, 6.14], [0.33, 4.33, 9.71], [5.17, 1.96, 2.37], [4.72, 5.18, 9.25], [5.81, 9.15, 8.63], [8.13, 8.44, 10.18], [0.37, 10.48, 1.92], [6.1, 3.1, 10.57], [1.57, 1.6, 0.6], [1.07, 5.99, 3.89], [5.81, 9.42, 5.8], [7.27, 3.05, 3.65], [9.46, 4.04, 4.37], [6.34, 0.41, 0.14], [2.21, 0.4, 5.4], [7.47, 5.47, 2.4]], "Si": [[8.45, 7.67, 6.47], [8.93, 9.78, 9.82], [4.45, 0.81, 3.36], [2.68, 10.02, 6.53], [8.67, 3.51, 7.22], [0.11, 4.81, 0.52]], "Zr": [[1.06, 7.56, 2.24], [6.05, 7.12, 9.14], [3.34, 2.66, 1.43], [6.64, 3.65, 1.76], [8.86, 1.84, 4.58], [5.79, 2.92, 5.25], [2.17, 10.19, 0.78], [4.58, 8.32, 2.01], [0.64, 3.92, 3.72], [4.77, 3.11, 9.04], [4.6, 10.56, 9.49], [10.14, 1.51, 1.31], [1.17, 7.28, 5.51], [9.13, 5.66, 9.03], [1.34, 2.57, 9.46], [3.87, 5.27, 3.71], [7.69, 1.78, 9.94], [5.06, 7.68, 5.58], [10.33, 0.29, 7.39], [1.26, 8.2, 9.02], [3.24, 5.69, 7.67], [7.07, 10.5, 1.86], [2.88, 2.31, 6.22], [7.79, 5.23, 4.43], [6.75, 10.53, 7.07], [0.89, 10.68, 3.87], [3.43, 5.77, 0.3], [8.15, 7.06, 1.14]]}}, "density": {"method": "The volume that VASP's r²SCAN+rVV10 gave after the learned potential's quench.", "known_error": "It was 4% from the measured density (root mean square) in 45 oxide glasses and dense films.", "g_per_cm3": 5.12}, "thermal_conductivity": {"method": "Calculated by the harmonic theory of Allen and Feldman, in r²SCAN+rVV10 without spin, by our plane-wave PAW DFT code. That relaxed the cell's atoms again at its volume, to 0.003 eV/Å, and found its force constants by perturbation theory, at 500 eV and Γ. They were interpolated to 4×4×4 wavevectors, with the long-ranged forces of the Born charges. A mode's diffusivity sums its couplings to the others by the heat flux, and we gave that sum's delta function a Gaussian's standard deviation of 1.2 meV, which is four spacings of the lower half of the modes. The modes have Bose–Einstein statistics, and the structure is frozen at every temperature. Anharmonicity, the long free paths of sound waves, any electrons' heat and a film's interfaces are left out.", "known_error": "It usually reads low, and it failed its check on films. For about 55 bulk oxide glasses at room temperature, it gave a median 0.8 of the measured value, and 0.65 to 1.1 for eight in ten. About a quarter of those were measured as diffusivities, which we multiplied by our own heat capacities. For 19 oxide and nitride films the median was 0.8 too, but that range was 0.5 to 1.6, and it predicted the changes between one laboratory's films no better than assuming none. In–Zn and In–Ga–Zn oxides read 0.45 to 0.75, and no oxide of Hf or Zr could be checked. Other temperatures are nearly unchecked, and the cold values can be much lower still, as Si₃N₄'s was at 100 K.", "at_300_k_w_per_m_k": 1.01, "along_x_y_and_z_at_300_k_w_per_m_k": [1.01, 0.991, 1.02], "by_temperature_w_per_m_k": {"100 K": 0.482, "150 K": 0.687, "200 K": 0.833, "250 K": 0.935, "300 K": 1.01, "400 K": 1.1, "500 K": 1.15, "600 K": 1.18}}, "dielectric_response": {"method": "Perturbation theory in r²SCAN+rVV10 by our DFT code, on a shifted 2×2×2 mesh, with the ions' part from the harmonic modes at Γ. One soft mode can dominate that part in a cell.", "known_error": "These weren't themselves checked against measurements. In 356 oxide cells both constants were a median 2% above those of a method in VASP, whose static constant erred by about 25% against measured oxides. That one was 1.6 to 1.8 times too high for five of nine films with much La or Zr, and only 0.4 to 0.6 of the four highest measured constants, those of Nb₂O₅, SrTa₂O₆, LaLuO₃ and a bismuth borate.", "electronic_dielectric_constant": 4.4, "static_dielectric_constant": 19.5, "mean_born_charges_e": {"O": -2.45, "Si": 3.49, "Zr": 5.19}}, "run_times": ["r²SCAN+rVV10 relaxation, perturbation theory with a field and Allen–Feldman sums in our DFT code (102 atoms): 502 s on 16 vCPUs (AMD EPYC)."]}